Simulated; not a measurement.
{"formula": "AlVF5", "space_group": "Immm", "property": "dielectric response", "method": {"name": "r²SCAN+U (U = 1 eV on V) finite displacements for the vibrations and the Born charges, by forces and Berry phases, and HSE06 perturbation theory for the electronic permittivity, at 0 K, in its magnetic order", "program": "dft", "known_error": "In our tests of this method on magnetic insulators in which HSE06 gave a value, most of them with a U, the electronic permittivity was typically 5% from the measured one (12 crystals, whose mean errors reached 10%), and the static one typically 7% (15, many measured at room temperature, whose mean errors reached 21%)."}, "notes": ["Perturbation theory here doesn't take r²SCAN with spin, so the electronic permittivity is HSE06's, on the same structure.", "The indices and the reflectance, at normal incidence, hold well below the gap and above the vibrations, and the polarisability is by Clausius and Mossotti's relation. A single permittivity is a mean over directions, and the single index and the reflectance follow from the mean electronic permittivity. The principal indices are listed lowest first, and the birefringence is their spread.", "Tensors have x along a and y in the plane of a and b, and a Born tensor is that of the atom at its site's listed position, with a row for each direction of the field. An element's sites are numbered in the structure's order.", "The listed frequencies are harmonic, at Γ and transverse, with each degenerate set given once. Stability away from Γ wasn't calculated.", "The remaining notes are on the crystal's structure and ground state.", "In our tests on five chlorides and bromides, the gap in r²SCAN with a U was up to 1.5 eV too narrow. We have tested no fluoride, whose gap may be several eV too narrow.", "r²SCAN+U can choose the wrong magnetic order, or give one to a crystal that really has none."], "caution": "The crystal's structure or ground state is in some doubt; see the notes after the results.", "values": {"static_permittivity": 4.88, "electronic_permittivity": 2.07, "ionic_permittivity": 2.81, "refractive_index": 1.44, "principal_refractive_indices": [1.439, 1.44, 1.442], "birefringence": 0.003, "reflectance_below_the_gap": 0.033, "electronic_polarisability_Å3_per_formula_unit": 5.26, "static_permittivity_tensor": [[5.01, 0, 0], [0, 5.56, 0], [0, 0, 4.07]], "electronic_permittivity_tensor": [[2.08, 0, 0], [0, 2.07, 0], [0, 0, 2.07]], "born_charges_e": [{"site": "Al", "mean": 3.06, "tensor": [[2.94, 0, 0], [0, 3.14, 0], [0, 0, 3.11]]}, {"site": "V", "mean": 2.14, "tensor": [[2.37, 0, 0], [0, 1.75, 0], [0, 0, 2.29]]}, {"site": "F1", "mean": -1.07, "tensor": [[-1.6, 0, 0], [0, -0.9, 0], [0, 0, -0.71]]}, {"site": "F2", "mean": -1.03, "tensor": [[-1.19, 0, 0], [0, -1.33, 0], [0, 0, -0.59]]}, {"site": "F3", "mean": -1.03, "tensor": [[-0.67, 0, 0], [0, -0.67, 0], [0, 0, -1.76]]}], "infrared_active_frequencies_cm-1": [176, 190, 218, 242, 277, 304, 367, 409, 451, 517, 659, 738], "permittivity_that_each_adds": [0.27, 0.01, 0.76, 0.02, 0.0, 0.33, 0.59, 0.04, 0.01, 0.35, 0.31, 0.11], "other_optical_frequencies_cm-1": [38, 214, 307, 314, 466, 616], "highest_polar_longitudinal_frequency_cm-1": 813}, "structure": {"cell": {"a": 3.542, "b": 6.204, "c": 7.599}, "sites": [["Al", "2a", 0, 0, 0], ["V", "2c", 0.5, 0.5, 0], ["F", "2b", 0, 0.5, 0.5], ["F", "4g", 0, 0.2962, 0], ["F", "4i", 0, 0, 0.2329]], "relaxed_in": "r²SCAN+U (U = 1 eV on V)", "starting_structure": "a calculated one from the Alexandria database"}, "ground_state": {"method": "r²SCAN+U", "program": "dft", "energy_above_hull_meV_per_atom": 34, "magnetic_order": "ferromagnetic", "kind_of_order_is_decided_in_this_method": false}, "notes_on_the_results": {"notes": ["Of the 2.81 that the ions add to the mean permittivity, 0.76 comes from the vibration at 218 cm⁻¹ (kinetic energy 53% V and 46% F), 0.59 from that at 367 cm⁻¹ (65% F and 26% Al) and 0.35 from that at 517 cm⁻¹ (53% F and 47% Al). The lowest vibration that adds 0.1 or more is at 176 cm⁻¹ (50% F and 44% V), and adds 0.27. The polar vibrations' mean frequency, weighted by what each adds and taken over inverse squares, is 280 cm⁻¹.", "The lowest optical vibration's kinetic energy is 100% F, and the highest one's 72% F and 28% Al.", "The structure's symmetry forbids piezoelectricity.", "For comparison, the crystal was relaxed again and calculated wholly in PBEsol, with a U of 2.4 eV on V. Its volume there is 0.4% larger. Its gap on the k-mesh is then 2.84 eV. That gives a mean electronic permittivity of 2.23 and a static one of 5.27, with the lowest vibration at 45 cm⁻¹. That relaxation, and any run in PBEsol with phonons or Berry phases, count in this record's times, but not in its values.", "The remaining notes are on the crystal's structure and ground state.", "The magnetic order is undecided, since the lowest states are too close to rank with confidence."]}, "run_times": {"this_property": ["r²SCAN+U finite-difference Γ-point phonons with their ground state (7 atoms, 144 k-points, spin-polarised): 34 s on 16 vCPUs (AMD EPYC).", "r²SCAN+U single point with Berry-phase polarisation, 11 runs (7 atoms, 7×7×7 k-mesh, spin-polarised): 9 to 36 s each on 4 vCPUs, summing to 5.7 min.", "r²SCAN+U single point with Berry-phase polarisation, 2 runs (7 atoms, 7×7×7 k-mesh, spin-polarised): 11 to 15 s each on 16 vCPUs.", "HSE06 single point (7 atoms, 32 k-points, spin-polarised): 12 s on 16 vCPUs (Intel Xeon).", "HSE06 DFPT permittivity and Born charges with their ground state (7 atoms, 32 k-points, further k-points of its own for the field's response, spin-polarised): 44 s on 16 vCPUs (Intel Xeon).", "PBEsol+U single point, 2 runs (7 atoms, spin-polarised): 7 s (144 k-points) and 12 s (540 k-points) on 4 vCPUs (AMD EPYC).", "PBEsol+U relaxation (7 atoms, 144 k-points, spin-polarised, 5 steps): 10 s on 4 vCPUs (AMD EPYC).", "PBEsol+U single point with band energies, 2 runs (7 atoms, 540 k-points, spin-polarised): 12 s (bands at 15 k-points) and 18 s (bands at 141 k-points) on 4 vCPUs (AMD EPYC).", "PBEsol+U DFPT Γ-point phonons, permittivity and Born charges with their ground state (7 atoms, 192 k-points, further k-points of its own for the field's response, spin-polarised): 29 s on 16 vCPUs (Intel Xeon).", "Together these used 65 vCPU-minutes."]}}